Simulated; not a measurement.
{"formula": "Y4InS2", "space_group": "Cmcm", "property": "plasma frequency and Fermi velocity", "method": {"name": "r²SCAN+rVV10", "program": "The DFT code and BoltzTraP2 26.3.1", "known_error": "In our tests on 28 metals, its plasma frequencies missed the measured ones by 13% in the median and were mostly too high, most of all in the magnets Fe and FeSn, at 1.7 and 2.6 times the measured."}, "notes": ["BoltzTraP2 interpolated the bands from 795 irreducible k-points. The sums over the Fermi surface are at 300 K, without spin–orbit coupling. The plasma frequency is Drude's, unscreened. All electrons are taken to have one mean free path λ, which isn't calculated. Correlations that make electrons heavier are left out."], "structure": {"cell": {"a": 3.939, "b": 13.114, "c": 13.488}, "sites": [["Y", "4a", 0, 0, 0], ["Y", "4c", 0, 0.4269, 0.25], ["Y", "8f", 0, 0.2663, 0.6158], ["In", "4c", 0, 0.1076, 0.25], ["S", "8f", 0, 0.3661, 0.0582]], "relaxed_in": "r²SCAN+rVV10", "starting_structure": "a calculated one from the Alexandria database"}, "values": {"plasma_frequency_eV": 2.56, "rms_fermi_velocity_1e5_m_per_s": 3.23, "resistivity_times_mean_free_path_1e-16_ohm_m2": 25.5, "lowest_plasma_frequency_eV": 1.72, "highest_plasma_frequency_eV": 3.19, "resistivity_times_mean_free_path_along_best_axis_1e-16_ohm_m2": 17.0, "resistivity_times_mean_free_path_along_worst_axis_1e-16_ohm_m2": 51.4}, "ground_state": {"method": "r²SCAN+rVV10", "program": "dft", "energy_above_hull_meV_per_atom": 6, "magnetic_order": "none"}, "notes_on_the_results": {"notes": ["The plasma frequency is 3.19 eV along a, 2.56 along b and 1.72 along c, with a root mean square of 2.56. On their own k-mesh, these sums have 0.60 states per eV and atom at the Fermi level.", "The resistivity times λ is 17.0 × 10⁻¹⁶ Ω m² along a, 25.3 along b and 51.4 along c, with a harmonic mean of 25.5."]}, "run_times": {"this_property": ["r²SCAN+rVV10 single point with band energies, 7 runs (14 atoms, 180 k-points): from 11 s (bands at 54 k-points) to 43 s (bands at 795 k-points) on 16 vCPUs (AMD EPYC), summing to 2.9 min.", "BoltzTraP2, band interpolation and Boltzmann transport, 4 runs (14 atoms): from 2 s (7 bands, 54 irreducible k-points) to 4 s (8 bands, 795 irreducible k-points) on 4 vCPUs (AMD EPYC), summing to 12 s.", "Together these used 47 vCPU-minutes."]}}